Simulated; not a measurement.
{"formula": "PdPtZn2", "space_group": "P4/mmm", "property": "Bader charges", "method": {"name": "r²SCAN, with Bader's analysis of the density", "program": "our DFT code", "known_error": "In our tests on over 100 crystals, our DFT code's and VASP's mean charges of an element differed by 0.01 e in the median, and by about 0.3 e at most, in perchlorates, where our DFT code's match a calculation with all the electrons."}, "notes": ["A Bader charge is not an oxidation state: in a salt it's usually smaller, and in an alloy it also counts how the atoms share the space.", "Our own script averages the atoms' charges, and gives any maximum of the density on a bond between two like atoms of a non-metal or metalloid to those atoms.", "Electrons between the atoms, as in an electride, count as an atom's unless the density has a maximum there.", "The values leave out spin–orbit coupling."], "caution": "The crystal's structure or ground state is in some doubt; see the notes after the results.", "structure": {"cell": {"a": 2.875, "c": 6.785}, "sites": [["Pd", "1a", 0, 0, 0], ["Pt", "1b", 0, 0, 0.5], ["Zn", "2h", 0.5, 0.5, 0.2484]], "relaxed_in": "r²SCAN", "starting_structure": "a calculated one from the Alexandria database"}, "values": {"mean_charges_e": {"Pd": -0.46, "Pt": -0.69, "Zn": 0.57}, "mean_basin_volumes_Å3": {"Pd": 16.5, "Pt": 18.3, "Zn": 10.6}}, "ground_state": {"method": "r²SCAN", "program": "our DFT code", "energy_above_hull_meV_per_atom": 9, "magnetic_order": "none"}, "notes_on_the_results": {"notes": ["The remaining notes are on the crystal's structure and ground state.", "The crystal lies 9 meV per atom above another structure of this formula, one from our own calculations in space group I4/mmm."]}, "run_times": {"this_property": ["Our DFT code, r²SCAN single point with Bader charges (4 atoms, 3,584 k-points): 20 s on 4 vCPUs (AMD EPYC)."]}}